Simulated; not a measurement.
{"material": "Ge/GaAs₀.₃₇₅P₀.₄₃₇₅Sb₀.₁₈₇₅ on Ge(110)", "family": "junctions between semiconductors of different families", "design": {"substrate": "Ge", "face": "110", "first": "Ge", "second": "GaAs0.375P0.4375Sb0.1875"}, "junction": "Ge/GaAs₀.₃₇₅P₀.₄₃₇₅Sb₀.₁₈₇₅ on Ge(110)", "substrate": "Ge", "face": "110", "method": "VASP. Each layer is strained to the substrate's lattice and relaxed in r²SCAN+rVV10. Its band edges are HSE06's, plus the shift that spin–orbit coupling gives the valence edge in r²SCAN. A superlattice of the two, relaxed in r²SCAN, lines them up. An alloy's conduction edge is the centre of its lowest unfolded valley. Its valence edge comes from the centre of its cell's three top levels, split again by the standard three-band formula, with its parents' calculated splitting under this strain and the cell's own strength of spin–orbit coupling.", "check_against_measurements": {"summary": "Against 14 measured junctions between families, the barrier for holes missed by 0.38 eV on average and by up to 0.75. Ten have germanium or its tin alloy as one side, six of them from one laboratory, and all ten steps came out too large in size. Only two join a III–V to a II–VI, and both came out about 0.2 eV too small. The other two, with silicon and copper chloride, came out 0.6 eV too small, and silicon-rich layers were left out of these rules after that was seen. Ten were measured on (001), where the offset depends on the interface's make-up, and all were calculated on (110). Barriers for electrons missed by 0.34 on average, their changes were no better than predicting none, and the gaps weren't scored.", "properties": {"barrier for holes": {"bar": "missed, with values 0.38 eV off on average against a bar of 0.34, though its error in a change is 0.17 where predicting no change has 0.49", "least_change_taken_as_resolved": "0.65 eV"}}, "failed": {"barrier for electrons": "an error in a change of 0.34 eV, against a bar of 0.17 and 0.33 for predicting no change"}}, "limits": "The atoms are at rest and the interfaces abrupt. Each layer is taken as coherent and uniform, whether or not it could be grown so. This method's gaps are mostly too small, by up to about 0.3 eV in cubic III–V compounds, 0.5 in cubic II–VI ones and 0.9 in ZnO, so it can close a narrow gap that is really open. Real interfaces between families mix and dope each other, which is left out. Against the centre of the top levels in cells of 256 atoms, in r²SCAN without spin–orbit coupling, an alloy's valence edge was mostly within 0.04 eV, but up to 0.12 too low in alloys of very unlike anions, whose highest, partly localised level lay up to 0.18 above it. The small cell also mixes the valleys, so the conduction edge can lie 0.3 eV above the cell's lowest level, and is then uncertain by about 0.1.", "definition": "A barrier is the step in energy that a carrier meets in passing from the first layer into the second, as the mean of the superlattice's two interfaces. For electrons it is the second layer's conduction edge less the first's, and for holes the first layer's valence edge less the second's.", "barriers_eV": {"HSE06": {"electrons": 0.242, "holes": 0.529}, "HSE06 with spin–orbit coupling": {"electrons": 0.242, "holes": 0.515}}, "alignment_as_calculated": "of type I, with both carriers in the first layer, though its smaller barrier is near enough to zero for the method's error to change the type", "first_layer": {"material": "Ge", "cell": "four atoms", "unstrained_a_by_Vegards_law_A": 5.65, "mean_strain_in_plane_percent": 0.0, "strain_along_growth_axis_percent": -0.0, "mean_tensile_stress_in_plane_GPa": -0.1, "mean_bond_lengths_A": {"Ge–Ge": 2.447}, "band_gap_eV": {"HSE06": 0.812, "HSE06 with spin–orbit coupling": 0.716}, "HSE06_valleys_above_conduction_edge_eV": {"L": [-0.0, -0.0, 0.0, 0.0], "Γ": [0.09], "Δ": [0.24, 0.24, 0.24], "X": [0.44, 0.44, 0.44]}, "r2SCAN_splitting_of_top_two_valence_bands_eV": 0.0, "structure_before_relaxing": {"cell_A": [[3.995, 0.0, 0.0], [0.0, 5.65, 0.0], [0.0, 0.0, 3.995]], "symbols": ["Ge", "Ge", "Ge", "Ge"], "positions_A": [[0.0, 0.0, 0.999], [0.0, 1.412, 2.996], [1.998, 2.825, 2.996], [1.998, 4.238, 0.999]]}, "structure_after_relaxing": {"cell_A": [[3.995, 0.0, 0.0], [0.0, 5.65, 0.0], [0.0, 0.0, 3.995]], "symbols": ["Ge", "Ge", "Ge", "Ge"], "positions_A": [[0.0, 0.0, 0.999], [0.0, 1.412, 2.996], [1.998, 2.825, 2.996], [1.998, 4.238, 0.999]]}}, "second_layer": {"material": "GaAs0.375P0.4375Sb0.1875", "cell": "one special quasirandom structure of 32 atoms", "unstrained_a_by_Vegards_law_A": 5.642, "mean_strain_in_plane_percent": 0.14, "strain_along_growth_axis_percent": -0.14, "mean_tensile_stress_in_plane_GPa": 0.3, "mean_bond_lengths_A": {"Ga–As": 2.455, "Ga–P": 2.381, "Ga–Sb": 2.583}, "band_gap_eV": {"HSE06": 1.583, "HSE06 with spin–orbit coupling": 1.474}, "HSE06_valleys_above_conduction_edge_eV": {"Γ": [0.0], "L": [0.1, 0.11, 0.12, 0.12], "Δ": [0.24, 0.24, 0.17], "X": [0.33, 0.32, 0.22]}, "splitting_of_top_two_valence_bands_from_its_parents_under_this_strain_eV": 0.01, "small_cells_own_highest_level_above_the_valence_edge_eV": 0.17, "structure_before_relaxing": {"cell_A": [[7.99, 0.0, 0.0], [0.0, 11.3, 0.0], [0.0, 0.0, 7.972]], "symbols": ["Ga", "As", "Ga", "As", "Ga", "P", "Ga", "P", "Ga", "P", "Ga", "P", "Ga", "P", "Ga", "P", "Ga", "As", "Ga", "As", "Ga", "As", "Ga", "Sb", "Ga", "As", "Ga", "Sb", "Ga", "P", "Ga", "Sb"], "positions_A": [[0.0, 0.0, 0.997], [0.0, 1.412, 2.99], [1.998, 2.825, 2.99], [1.998, 4.238, 0.997], [0.0, 0.0, 4.983], [0.0, 1.412, 6.976], [1.998, 2.825, 6.976], [1.998, 4.238, 4.983], [0.0, 5.65, 0.997], [0.0, 7.062, 2.99], [1.998, 8.475, 2.99], [1.998, 9.888, 0.997], [0.0, 5.65, 4.983], [0.0, 7.062, 6.976], [1.998, 8.475, 6.976], [1.998, 9.888, 4.983], [3.995, 0.0, 0.997], [3.995, 1.412, 2.99], [5.993, 2.825, 2.99], [5.993, 4.238, 0.997], [3.995, 0.0, 4.983], [3.995, 1.412, 6.976], [5.993, 2.825, 6.976], [5.993, 4.238, 4.983], [3.995, 5.65, 0.997], [3.995, 7.062, 2.99], [5.993, 8.475, 2.99], [5.993, 9.888, 0.997], [3.995, 5.65, 4.983], [3.995, 7.062, 6.976], [5.993, 8.475, 6.976], [5.993, 9.888, 4.983]]}, "structure_after_relaxing": {"cell_A": [[7.99, 0.0, 0.0], [0.0, 11.3, 0.0], [0.0, 0.0, 7.968]], "symbols": ["Ga", "As", "Ga", "As", "Ga", "P", "Ga", "P", "Ga", "P", "Ga", "P", "Ga", "P", "Ga", "P", "Ga", "As", "Ga", "As", "Ga", "As", "Ga", "Sb", "Ga", "As", "Ga", "Sb", "Ga", "P", "Ga", "Sb"], "positions_A": [[0.158, 0.05, 0.944], [0.068, 1.426, 2.981], [1.993, 2.932, 3.033], [1.986, 4.258, 0.983], [0.133, 0.058, 5.034], [0.077, 1.427, 6.981], [1.95, 2.883, 6.932], [1.979, 4.268, 4.997], [0.037, 5.708, 0.993], [0.078, 7.05, 2.981], [1.949, 8.547, 2.974], [1.978, 9.866, 0.982], [0.148, 5.746, 4.982], [0.065, 7.052, 6.978], [1.992, 8.499, 6.988], [1.978, 9.872, 4.996], [3.832, 0.001, 0.994], [3.921, 1.427, 2.98], [5.991, 2.751, 2.901], [6.012, 4.258, 0.976], [3.855, 0.01, 4.982], [3.931, 1.429, 6.98], [6.052, 2.704, 7.05], [6.004, 4.264, 4.991], [3.968, 5.661, 0.944], [3.93, 7.053, 2.981], [6.053, 8.278, 2.996], [6.005, 9.868, 0.981], [3.841, 5.7, 5.033], [3.924, 7.051, 6.98], [5.99, 8.233, 6.965], [6.004, 9.869, 4.996]]}}, "superlattice_before_relaxing": {"cell_A": [[7.99, 0.0, 0.0], [0.0, 11.3, 0.0], [0.0, 0.0, 31.917]], "symbols": ["Ge", "Ge", "Ge", "Ge", "Ge", "Ge", "Ge", "Ge", "Ge", "Ge", "Ge", "Ge", "Ge", "Ge", "Ge", "Ge", "Ge", "Ge", "Ge", "Ge", "Ge", "Ge", "Ge", "Ge", "Ge", "Ge", "Ge", "Ge", "Ge", "Ge", "Ge", "Ge", "Ge", "Ge", "Ge", "Ge", "Ge", "Ge", "Ge", "Ge", "Ge", "Ge", "Ge", "Ge", "Ge", "Ge", "Ge", "Ge", "Ge", "Ge", "Ge", "Ge", "Ge", "Ge", "Ge", "Ge", "Ge", "Ge", "Ge", "Ge", "Ge", "Ge", "Ge", "Ge", "Ga", "As", "Ga", "As", "Ga", "P", "Ga", "P", "Ga", "P", "Ga", "P", "Ga", "P", "Ga", "P", "Ga", "As", "Ga", "As", "Ga", "As", "Ga", "Sb", "Ga", "As", "Ga", "Sb", "Ga", "P", "Ga", "Sb", "Ga", "As", "Ga", "As", "Ga", "P", "Ga", "P", "Ga", "P", "Ga", "P", "Ga", "P", "Ga", "P", "Ga", "As", "Ga", "As", "Ga", "As", "Ga", "Sb", "Ga", "As", "Ga", "Sb", "Ga", "P", "Ga", "Sb"], "positions_A": [[7.99, 0.0, 0.999], [7.99, 1.412, 2.996], [1.998, 2.825, 2.996], [1.998, 4.238, 0.999], [7.99, 0.0, 4.994], [7.99, 1.412, 6.992], [1.998, 2.825, 6.992], [1.998, 4.238, 4.994], [7.99, 0.0, 8.989], [7.99, 1.412, 10.987], [1.998, 2.825, 10.987], [1.998, 4.238, 8.989], [7.99, 0.0, 12.984], [7.99, 1.412, 14.982], [1.998, 2.825, 14.982], [1.998, 4.238, 12.984], [7.99, 5.65, 0.999], [7.99, 7.062, 2.996], [1.998, 8.475, 2.996], [1.998, 9.888, 0.999], [7.99, 5.65, 4.994], [7.99, 7.062, 6.992], [1.998, 8.475, 6.992], [1.998, 9.888, 4.994], [7.99, 5.65, 8.989], [7.99, 7.062, 10.987], [1.998, 8.475, 10.987], [1.998, 9.888, 8.989], [7.99, 5.65, 12.984], [7.99, 7.062, 14.982], [1.998, 8.475, 14.982], [1.998, 9.888, 12.984], [3.995, 0.0, 0.999], [3.995, 1.412, 2.996], [5.993, 2.825, 2.996], [5.993, 4.238, 0.999], [3.995, 0.0, 4.994], [3.995, 1.412, 6.992], [5.993, 2.825, 6.992], [5.993, 4.238, 4.994], [3.995, 0.0, 8.989], [3.995, 1.412, 10.987], [5.993, 2.825, 10.987], [5.993, 4.238, 8.989], [3.995, 0.0, 12.984], [3.995, 1.412, 14.982], [5.993, 2.825, 14.982], [5.993, 4.238, 12.984], [3.995, 5.65, 0.999], [3.995, 7.062, 2.996], [5.993, 8.475, 2.996], [5.993, 9.888, 0.999], [3.995, 5.65, 4.994], [3.995, 7.062, 6.992], [5.993, 8.475, 6.992], [5.993, 9.888, 4.994], [3.995, 5.65, 8.989], [3.995, 7.062, 10.987], [5.993, 8.475, 10.987], [5.993, 9.888, 8.989], [3.995, 5.65, 12.984], [3.995, 7.062, 14.982], [5.993, 8.475, 14.982], [5.993, 9.888, 12.984], [0.158, 0.05, 16.925], [0.068, 1.426, 18.962], [1.993, 2.932, 19.013], [1.986, 4.258, 16.964], [0.133, 0.058, 21.015], [0.077, 1.427, 22.962], [1.95, 2.883, 22.913], [1.979, 4.268, 20.978], [0.037, 5.708, 16.973], [0.078, 7.05, 18.962], [1.949, 8.547, 18.955], [1.978, 9.866, 16.962], [0.148, 5.746, 20.962], [0.065, 7.052, 22.959], [1.992, 8.499, 22.969], [1.978, 9.872, 20.976], [3.832, 0.001, 16.974], [3.921, 1.427, 18.96], [5.991, 2.751, 18.882], [6.012, 4.258, 16.957], [3.855, 0.01, 20.963], [3.931, 1.429, 22.96], [6.052, 2.704, 23.031], [6.004, 4.264, 20.972], [3.968, 5.661, 16.925], [3.93, 7.053, 18.962], [6.053, 8.278, 18.977], [6.005, 9.868, 16.962], [3.841, 5.7, 21.014], [3.924, 7.051, 22.96], [5.99, 8.233, 22.945], [6.004, 9.869, 20.977], [0.158, 0.05, 24.893], [0.068, 1.426, 26.93], [1.993, 2.932, 26.981], [1.986, 4.258, 24.932], [0.133, 0.058, 28.983], [0.077, 1.427, 30.93], [1.95, 2.883, 30.881], [1.979, 4.268, 28.946], [0.037, 5.708, 24.942], [0.078, 7.05, 26.93], [1.949, 8.547, 26.923], [1.978, 9.866, 24.931], [0.148, 5.746, 28.93], [0.065, 7.052, 30.927], [1.992, 8.499, 30.937], [1.978, 9.872, 28.944], [3.832, 0.001, 24.942], [3.921, 1.427, 26.928], [5.991, 2.751, 26.85], [6.012, 4.258, 24.925], [3.855, 0.01, 28.931], [3.931, 1.429, 30.929], [6.052, 2.704, 30.999], [6.004, 4.264, 28.94], [3.968, 5.661, 24.893], [3.93, 7.053, 26.93], [6.053, 8.278, 26.945], [6.005, 9.868, 24.93], [3.841, 5.7, 28.982], [3.924, 7.051, 30.928], [5.99, 8.233, 30.913], [6.004, 9.869, 28.945]]}, "superlattice_after_relaxing": {"cell_A": [[7.99, 0.0, 0.0], [0.0, 11.3, 0.0], [0.0, 0.0, 31.917]], "symbols": ["Ge", "Ge", "Ge", "Ge", "Ge", "Ge", "Ge", "Ge", "Ge", "Ge", "Ge", "Ge", "Ge", "Ge", "Ge", "Ge", "Ge", "Ge", "Ge", "Ge", "Ge", "Ge", "Ge", "Ge", "Ge", "Ge", "Ge", "Ge", "Ge", "Ge", "Ge", "Ge", "Ge", "Ge", "Ge", "Ge", "Ge", "Ge", "Ge", "Ge", "Ge", "Ge", "Ge", "Ge", "Ge", "Ge", "Ge", "Ge", "Ge", "Ge", "Ge", "Ge", "Ge", "Ge", "Ge", "Ge", "Ge", "Ge", "Ge", "Ge", "Ge", "Ge", "Ge", "Ge", "Ga", "As", "Ga", "As", "Ga", "P", "Ga", "P", "Ga", "P", "Ga", "P", "Ga", "P", "Ga", "P", "Ga", "As", "Ga", "As", "Ga", "As", "Ga", "Sb", "Ga", "As", "Ga", "Sb", "Ga", "P", "Ga", "Sb", "Ga", "As", "Ga", "As", "Ga", "P", "Ga", "P", "Ga", "P", "Ga", "P", "Ga", "P", "Ga", "P", "Ga", "As", "Ga", "As", "Ga", "As", "Ga", "Sb", "Ga", "As", "Ga", "Sb", "Ga", "P", "Ga", "Sb"], "positions_A": [[8.004, 0.03, 0.963], [7.981, 1.499, 2.944], [1.998, 2.903, 2.974], [1.989, 4.272, 0.956], [7.991, 0.084, 4.953], [7.995, 1.496, 6.961], [1.998, 2.913, 6.979], [2.0, 4.312, 4.974], [7.991, 0.083, 8.963], [7.988, 1.49, 10.968], [1.998, 2.896, 10.972], [1.998, 4.32, 8.98], [7.992, 0.092, 12.978], [8.014, 1.454, 15.011], [1.996, 2.88, 14.924], [2.0, 4.326, 12.955], [8.003, 5.697, 0.959], [7.981, 7.149, 2.953], [1.996, 8.551, 2.978], [1.995, 9.902, 0.946], [7.992, 5.726, 4.955], [7.995, 7.142, 6.961], [1.998, 8.562, 6.986], [2.0, 9.968, 4.979], [7.993, 5.737, 8.971], [7.988, 7.145, 10.977], [1.998, 8.557, 11.008], [1.997, 9.968, 8.996], [8.002, 5.732, 12.98], [7.998, 7.081, 15.02], [1.996, 8.525, 15.01], [2.0, 9.979, 13.016], [3.988, -0.001, 1.008], [4.006, 1.496, 2.959], [5.993, 2.934, 2.995], [6.002, 4.26, 0.946], [3.996, 0.087, 4.968], [3.992, 1.497, 6.972], [5.994, 2.907, 6.994], [5.992, 4.318, 5.001], [3.996, 0.081, 8.969], [3.998, 1.491, 10.97], [5.994, 2.911, 10.99], [5.994, 4.323, 8.989], [3.995, 0.096, 12.98], [3.973, 1.452, 15.017], [5.996, 2.849, 14.958], [5.992, 4.324, 12.994], [3.983, 5.681, 0.957], [4.006, 7.147, 2.944], [5.997, 8.578, 3.017], [6.0, 9.888, 0.974], [3.995, 5.731, 4.951], [3.992, 7.143, 6.958], [5.994, 8.552, 6.98], [5.992, 9.973, 5.005], [3.994, 5.735, 8.965], [3.999, 7.146, 10.967], [5.994, 8.564, 10.947], [5.994, 9.97, 8.96], [3.984, 5.737, 12.967], [3.986, 7.08, 15.007], [5.993, 8.445, 14.81], [5.992, 9.979, 12.928], [0.155, 0.01, 16.97], [0.08, 1.344, 19.021], [1.995, 2.855, 19.034], [1.993, 4.218, 16.99], [0.132, -0.025, 21.058], [0.074, 1.349, 22.992], [1.95, 2.798, 22.927], [1.977, 4.193, 21.0], [0.015, 5.665, 17.02], [0.087, 6.967, 19.018], [1.952, 8.468, 18.982], [1.987, 9.828, 17.005], [0.146, 5.668, 21.008], [0.062, 6.977, 22.99], [1.992, 8.417, 22.978], [1.976, 9.793, 20.997], [3.835, -0.006, 16.968], [3.912, 1.344, 19.0], [5.992, 2.634, 18.885], [6.004, 4.199, 17.002], [3.853, -0.075, 20.992], [3.934, 1.348, 22.981], [6.052, 2.628, 23.026], [6.003, 4.184, 20.96], [3.989, 5.626, 16.973], [3.921, 6.969, 19.024], [6.051, 8.17, 18.958], [5.997, 9.839, 16.983], [3.842, 5.618, 21.062], [3.928, 6.976, 22.994], [5.99, 8.165, 22.954], [6.005, 9.786, 20.959], [0.156, -0.028, 24.916], [0.07, 1.356, 26.945], [1.992, 2.865, 26.993], [1.987, 4.181, 24.94], [0.129, -0.031, 28.982], [0.052, 1.359, 30.918], [1.944, 2.832, 30.924], [1.975, 4.194, 28.961], [0.034, 5.625, 24.959], [0.078, 6.972, 26.938], [1.947, 8.465, 26.905], [1.978, 9.791, 24.928], [0.133, 5.67, 28.936], [0.042, 7.025, 30.909], [1.994, 8.446, 30.907], [1.973, 9.786, 28.905], [3.831, -0.075, 24.961], [3.918, 1.357, 26.941], [5.992, 2.673, 26.845], [6.01, 4.178, 24.922], [3.851, -0.085, 28.924], [3.95, 1.373, 30.899], [6.053, 2.664, 31.021], [6.003, 4.183, 28.933], [3.97, 5.582, 24.917], [3.928, 6.974, 26.95], [6.053, 8.197, 26.975], [6.003, 9.792, 24.954], [3.85, 5.619, 29.0], [3.948, 7.02, 30.925], [5.99, 8.278, 31.07], [6.002, 9.785, 28.987]]}, "run_times": ["r²SCAN+rVV10 relaxation of a strained layer in VASP, 2 runs (4 to 32 atoms): 65 to 1,294 s each on 16 vCPUs (AMD EPYC, Intel Xeon).", "r²SCAN and HSE06 levels of a strained layer in VASP, 2 runs (4 to 32 atoms): 246 to 2,792 s each on 16 vCPUs (Intel Xeon).", "r²SCAN levels of a strained layer, without and with spin–orbit coupling, in VASP, 2 runs (4 to 32 atoms): 62 to 576 s each on 16 vCPUs (AMD EPYC, Intel Xeon).", "r²SCAN relaxation of the superlattice in VASP (128 atoms): 3,203 s on 60 vCPUs (AMD EPYC)."]}